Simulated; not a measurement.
{"formula": "Tl3Ga9O2S13", "space_group": "P-6", "property": "relaxed structure and formation energy", "method": {"name": "r²SCAN", "program": "our DFT code", "known_error": "On compounds other than oxides and halides in our tests, it missed measured formation enthalpies by 0.06 eV per atom and volumes by 1.6% on average. Its competing phases and elements may have used any of our builds. Put on one zero, their energies agreed within 0.13 meV per atom in nine of ten, but about one magnetic run in fifty ended in another state."}, "notes": ["A learned potential took the relaxation's first steps, and DFT finished it. No distortion of lower symmetry was looked for, except any that an order of spins or orbitals brings, so the crystal may be unstable against one.", "The values with spin–orbit coupling rest on a further run, with no atom moved. All the others leave it out. In our tests on six compounds, our DFT code and VASP differed by 0.01 eV per atom on average in the coupling's effect on the formation energy.", "The hull is built from a list of measured and predicted phases of these elements, in the same method. Most of those were relaxed by a learned potential and then loosely by DFT, which in a few left the potential's cell as it was.", "Without spin–orbit coupling, which lowers free atoms of Tl, Pb, Bi and Po, the cohesive energy is too high.", "A label such as Tl1 counts that element's sites, in the structure's order.", "Our list of phases has no other structure of this formula, so none was compared.", "The gap in r²SCAN is typically 20 to 30% too narrow, by our tests.", "With spin–orbit coupling a gap in r²SCAN is usually too narrow, so it needn't be nearer the real one than the gap without."], "values": {"formation_energy_eV_per_atom": -0.964, "energy_above_hull_meV_per_atom": 7, "cohesive_energy_eV_per_atom": 3.78, "band_gap_eV": 2.51, "gap_is_direct": false, "least_direct_gap_eV": 2.54, "density_g_per_cm3": 4.68, "volume_Å3_per_atom": 22.2, "magnetic_order": "none", "formation_energy_with_spin_orbit_eV_per_atom": -0.945, "band_gap_with_spin_orbit_eV": 2.32, "least_direct_gap_with_spin_orbit_eV": 2.35, "dimensions_of_bonding": 3, "is_polar": false, "nearest_neighbours_Å": {"Ga–O": 1.89, "Ga–S": 2.23, "Tl–S": 3.36}, "neighbours": {"Tl1": "9 S (3 at 3.36 and 6 at 3.48 Å) and 2 Tl at 3.72 Å", "Tl2": "9 S (3 at 3.51 and 6 at 3.52 Å) and 2 Tl at 3.72 Å", "Tl3": "11 S (3 at 3.36, 6 at 3.68 and 2 at 3.72 Å)", "Ga1": "4 S (2 at 2.23, 1 at 2.31 and 1 at 2.32 Å) [GaS₄ tetrahedron, angles 96 to 116°]", "Ga2": "1 O at 1.89 Å and 3 S (2 at 2.24 and 1 at 2.34 Å) [GaOS₃ tetrahedron, angles 105 to 116°]", "O": "3 Ga at 1.89 Å", "S1": "3 Ga at 2.31 Å and 2 Tl at 3.72 Å", "S2": "2 Ga at 2.24 Å (102° apart) and 2 Tl at 3.36 Å", "S3": "3 Ga (1 at 2.32 and 2 at 2.34 Å) and 1 Tl at 3.51 Å", "S4": "2 Ga at 2.23 and 2.24 Å (101° apart) and 3 Tl (1 at 3.48, 1 at 3.52 and 1 at 3.68 Å)"}, "shortest_distances_of_other_pairs_Å": {"Ga–Ga": 3.27}, "lowest_mixture_of_other_formulas": [{"formula": "Tl3Ga7S12", "space_group": "P2_1", "share_of_atoms": 0.724, "formation_energy_eV_per_atom": -0.813, "structure_is_by_analogy": true}, {"formula": "Tl3Ga13S21", "space_group": "Cm", "share_of_atoms": 0.152, "formation_energy_eV_per_atom": -0.821, "structure_is_by_analogy": true}, {"formula": "Ga2O3", "space_group": "C2/m", "share_of_atoms": 0.123, "formation_energy_eV_per_atom": -2.087, "structure_is_from": "the Materials Project"}], "energy_above_that_mixture_meV_per_atom": 7}, "structure": {"cell": {"a": 9.643, "c": 7.443}, "sites": [["Tl", "1a", 0, 0, 0], ["Tl", "1b", 0, 0, 0.5], ["Tl", "1c", "1/3", "2/3", 0], ["Ga", "3k", 0.072, 0.4566, 0.5], ["Ga", "6l", 0.4421, 0.2458, 0.2348], ["O", "2i", "2/3", "1/3", 0.2361], ["S", "1d", "1/3", "2/3", 0.5], ["S", "3j", 0.3616, 0.3337, 0], ["S", "3k", 0.3852, 0.3388, 0.5], ["S", "6l", 0.0222, 0.3176, 0.2453]], "relaxed_in": "r²SCAN", "before_relaxation": {"source": "a calculated one from the Materials Project", "space_group": "P-6", "cell": {"a": 9.759, "c": 7.509}, "sites": [["Tl", "1a", 0, 0, 0], ["Tl", "1b", 0, 0, 0.5], ["Tl", "1c", "1/3", "2/3", 0], ["Ga", "3k", 0.0717, 0.4554, 0.5], ["Ga", "6l", 0.442, 0.2467, 0.2355], ["O", "2i", "2/3", "1/3", 0.2367], ["S", "1d", "1/3", "2/3", 0.5], ["S", "3j", 0.36, 0.3325, 0], ["S", "3k", 0.3842, 0.3403, 0.5], ["S", "6l", 0.0206, 0.3161, 0.2454]]}}, "notes_on_the_results": {"notes": ["Through its 9 S, Tl1 shares faces with 5 Tl, edges with 6 Ga, and corners with 6 Ga. Through its 9 S, Tl2 shares faces with 2 Tl, edges with 9 Ga, and corners with 6 Tl and 3 Ga. Through its 11 S, Tl3 shares faces with 3 Tl, edges with 6 Ga, and corners with 8 Tl and 12 Ga. Through its 4 S, Ga1 shares edges with 3 Tl, and corners with 3 Tl and 6 Ga (Ga–S–Ga 101 to 120°). Through its 1 O and 3 S, Ga2 shares edges with 2 Tl, and corners with 2 Tl and 6 Ga (Ga–O/S–Ga 101 to 120°).", "The formation energy is relative to hcp Tl, α-Ga, O₂ molecules and orthorhombic S₈.", "The relaxed crystal is itself among the listed phases, one from the Materials Project, and the Materials Project or the COD lists a sample in its space group.", "No moments survive from a start with parallel spins.", "The band gap is indirect, from Γ to K. The least direct gap lies at K."]}, "run_times": {"relaxation_and_ground_state": ["Our DFT code, r²SCAN single point, 2 runs (27 atoms): 16 s (12 k-points) and 42 s (3×3×3 k-mesh, spin-polarised) on 4 vCPUs (AMD EPYC).", "Our DFT code, r²SCAN relaxation, 2 runs (27 atoms): 21 s (80 k-points, 2 steps) and 26 s (3×3×3 k-mesh, 6 steps) on 16 vCPUs (AMD EPYC).", "Our DFT code, r²SCAN single point with band energies, 3 runs (27 atoms, 3×3×3 k-mesh): from 22 s (bands at 21 k-points) to 36 s (bands at 48 k-points) on 16 vCPUs (AMD EPYC), summing to 94 s.", "Our DFT code, r²SCAN+SOC single point with band energies, 2 runs (27 atoms, 12 k-points): 35 s (with a search for the band edges over many further k-points) and 43 s (bands at 9 k-points) on 16 vCPUs (AMD EPYC).", "Together these used 62 vCPU-minutes."]}}